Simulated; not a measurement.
{"formula": "Tb6CoTe2", "space_group": "Pmc2_1", "property": "surface energy and work function", "of": {"face": "(0 1 1)", "terminations": ["Tb, with Tb at 0.21 Å and 2 Te at 0.60 Å beneath it as cut", "2 Tb, with Te at 0.46 Å beneath it as cut"]}, "method": {"name": "r²SCAN+rVV10 on a slab", "program": "our DFT code", "known_error": "In our r²SCAN tests on four faces of Fe and Ni, work functions were 0.25 to 1.0 eV too low, and Fe's mean surface energy matched measurement; other magnets' are untested."}, "notes": ["The slab was started in the crystal's magnetic order, and no other was tried at the face.", "The surface stress is rough: in our test on one face of a metal, it went from 0.8 to 1.9 N/m with the mesh and the thickness.", "The moments are sizes, for each element's outermost atoms, however deep those lie. Each is within a sphere whose radius is about 0.4 of its atom's shortest bond, so a change in that bond at the face changes the value by that alone.", "The cut breaks 18.4 Tb–Te (3.19 to 3.31 Å) and 12.3 Tb–Tb (3.58 to 3.64 Å) bonds per nm², for the two new faces together.", "The slab's two sides differ, so its energy and stress are their means, and any pair of numbers is in the order of the terminations.", "The slab is bare and stoichiometric. A learned potential (PET-OMat) chose its cut and starting positions, from which r²SCAN+rVV10 relaxed it, with its middle held. A reconstruction may have been missed, and no other thickness was tried.", "The values leave out spin–orbit coupling.", "The remaining notes are on the crystal's structure and ground state.", "Tb is calculated as trivalent, with its 4f electrons held in the core, so their moment and levels are left out. Its PAW file is pslibrary's, regenerated with an added f projector that was set by agreement with VASP.", "The ground state's values with spin–orbit coupling are our DFT code's without it, plus the changes that VASP finds in r²SCAN, since our DFT code can't add it with our PAW files that hold 4f electrons in the core.", "r²SCAN+rVV10 can give a metal moments that are too large, or that the real one lacks, and can choose the wrong order."], "caution": "Some of these results are doubtful; see the notes after them.", "structure": {"cell": {"a": 3.925, "b": 14.325, "c": 8.395}, "sites": [["Tb", "2a", 0, 0.0448, 0], ["Tb", "2a", 0, 0.2498, 0.3856], ["Tb", "2a", 0, 0.4451, 0.9805], ["Tb", "2b", 0.5, 0.1357, 0.6788], ["Tb", "2b", 0.5, 0.2459, 0.0251], ["Tb", "2b", 0.5, 0.3687, 0.6621], ["Co", "2a", 0, 0.2699, 0.8058], ["Te", "2b", 0.5, 0.0825, 0.2952], ["Te", "2b", 0.5, 0.4164, 0.2832]], "relaxed_in": "r²SCAN+rVV10", "starting_structure": "a calculated one from the Materials Project", "slab": {"atoms": 72, "thickness_A": 14.5, "surface_cell": {"a": 3.93, "b": 33.21, "gamma": 90.0}}}, "values": {"mean_surface_energy_J_per_m2": 0.89, "work_function_eV": [3.19, 3.14], "mean_tensile_surface_stress_averaged_over_directions_N_per_m": -0.4, "outer_atoms_move_out_from_slab_middle_A": [{"Tb": -0.39}, {"Tb": -0.29}], "moment_within_spheres_of_topmost_atoms_μB": [{"Co": 0.16}, {"Co": 0.11}], "their_moment_within_spheres_in_the_crystal_μB": [{"Co": 0.79}, {"Co": 0.79}]}, "ground_state": {"method": "r²SCAN+rVV10", "program": "our DFT code", "energy_above_hull_meV_per_atom": 6, "magnetic_order_without_4f_moments": "antiferromagnetic"}, "notes_on_the_results": {"notes": ["Those differ slightly, which adds to the error of any difference between the runs, and can by itself fail a check.", "The remaining notes are on the crystal's structure and ground state.", "The crystal's relaxation began in space group P-62m with 9 atoms in the primitive cell, and didn't keep that symmetry.", "Its lanthanide's own metal may have a lower magnetic order or stacking than we have counted, which could raise the energy above the hull slightly."]}, "run_times": {"this_property": ["The learned potential PET-OMat, first guess at the structure, which DFT may not use (36 atoms): 9 s on 4 vCPUs (AMD EPYC).", "The learned potential PET-OMat, screening and relaxations of candidate slabs, 4 runs: from 93 s (at most 96 atoms, 1 face) to 3.1 min (at most 109 atoms, 4 faces) on 16 vCPUs, summing to 7.9 min.", "Our DFT code, r²SCAN+rVV10 relaxation in a fixed cell, 2 runs (36 atoms, 50 k-points, spin-polarised, cell with vacuum, 6 steps): 15 to 37 min each on 16 vCPUs (AMD EPYC).", "Our DFT code, r²SCAN+rVV10 relaxation in a fixed cell, 4 runs (72 atoms, 20 k-points, spin-polarised, cell with vacuum): from 11 min (6 steps) to 55 min (13 steps) on 32 vCPUs (AMD EPYC), summing to 2.1 h.", "Our DFT code, r²SCAN+rVV10 single point, 4 runs (36 atoms, spin-polarised): from 15 min (294 k-points) to 26 min (252 k-points) on 16 vCPUs (AMD EPYC), summing to 79 min.", "Our DFT code, r²SCAN+rVV10 single point, 3 runs (72 atoms, 28 k-points, spin-polarised, cell with vacuum): 22 to 31 min each on 32 vCPUs, summing to 75 min.", "Our DFT code, r²SCAN+rVV10 single point, with its SCF unconverged (36 atoms, 98 k-points, spin-polarised, cell with vacuum): 69 min on 16 vCPUs (AMD EPYC).", "Our DFT code, r²SCAN+rVV10 single point (36 atoms, 98 k-points, spin-polarised, cell with vacuum): 1.9 h on 32 vCPUs (Intel Xeon).", "Our DFT code, r²SCAN+rVV10 relaxation in a fixed cell, with its SCF unconverged, 2 runs (72 atoms, 20 k-points, spin-polarised, cell with vacuum): 2.6 to 4.4 h each on 32 vCPUs (AMD EPYC).", "Our DFT code, r²SCAN+rVV10 relaxation in a fixed cell, out of memory (72 atoms, 20 k-points, spin-polarised, cell with vacuum): 11 s on 32 vCPUs (AMD EPYC).", "Together these used 448 vCPU-hours.", "These runs were for 6 cuts of its faces together."]}}